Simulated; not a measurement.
{"formula": "AgMgIn2Te4", "space_group": "Fmm2", "property": "relaxed structure and formation energy", "method": {"name": "r²SCAN+rVV10", "program": "dft"}, "notes": ["A learned potential took the relaxation's first steps, and DFT finished it. No distortion of lower symmetry was looked for, except any that an order of spins or orbitals brings, so the crystal may be unstable against one.", "The values with spin–orbit coupling rest on a further run, with no atom moved. All the others leave it out.", "The hull is built from a list of measured and predicted phases of these elements, in the same method. Most of those were relaxed by a learned potential and then loosely by DFT, which in a few left the potential's cell as it was.", "In our tests the cohesive energies of 22 transition metals missed by 0.4 eV per atom on average, and a compound carries its elements' errors in proportion.", "The states at the Fermi level are averaged over about 0.1 eV.", "A label such as Te1 counts that element's sites, in the structure's order.", "The formation energy is relative to fcc Ag, hcp Mg, fcc In and trigonal Te.", "Our list of phases has no other structure of this formula, so none was compared."], "structure": {"cell": {"a": 9.008, "b": 10.19, "c": 11.876}, "sites": [["Ag", "4a", 0, 0, 0], ["Mg", "4a", 0, 0, 0.4959], ["In", "8b", 0.25, 0.25, 0.252], ["Te", "8c", 0, 0.2492, 0.6011], ["Te", "8d", 0.2506, 0, 0.3598]], "relaxed_in": "r²SCAN+rVV10", "before_relaxation": {"source": "a calculated one from the Alexandria database", "space_group": "Fmm2", "cell": {"a": 9.3, "b": 9.886, "c": 12.675}, "sites": [["Ag", "4a", 0, 0, 0], ["Mg", "4a", 0, 0, 0.4994], ["In", "8b", 0.25, 0.25, 0.2524], ["Te", "8c", 0, 0.2497, 0.6124], ["Te", "8d", 0.25, 0, 0.3729]]}}, "values": {"formation_energy_eV_per_atom": -0.44, "energy_above_hull_meV_per_atom": 90, "cohesive_energy_eV_per_atom": 2.98, "band_gap_eV": 0.0, "states_at_fermi_level_per_eV_per_atom": 0.18, "unenhanced_sommerfeld_coefficient_mJ_per_K2_per_mol_of_atoms": 0.43, "density_g_per_cm3": 5.31, "volume_Å3_per_atom": 34.07, "magnetic_order": "none", "formation_energy_with_spin_orbit_eV_per_atom": -0.434, "band_gap_with_spin_orbit_eV": 0.0, "states_at_fermi_level_with_spin_orbit_per_eV_per_atom": 0.18, "dimensions_of_bonding": 3, "is_polar": true, "nearest_neighbours_Å": {"Mg–Te": 2.78, "Ag–Te": 2.8, "In–Te": 2.85}, "neighbours": {"Ag": "4 Te (2 at 2.80 and 2 at 2.82 Å) [AgTe₄ tetrahedron, angles 105 to 130°]", "Mg": "4 Te (2 at 2.78 and 2 at 2.83 Å) [MgTe₄ tetrahedron, angles 105 to 128°]", "In": "4 Te (2 at 2.85 and 2 at 2.88 Å) [InTe₄ tetrahedron, angles 103 to 127°]", "Te1": "1 Ag at 2.82 Å, 1 Mg at 2.83 Å and 2 In at 2.88 Å", "Te2": "1 Mg at 2.78 Å, 1 Ag at 2.80 Å and 2 In at 2.85 Å"}, "lowest_mixture_of_other_formulas": [{"formula": "MgIn2Te4", "space_group": "I-4", "share_of_atoms": 0.875, "formation_energy_eV_per_atom": -0.606, "structure_is_from": "the Materials Project"}, {"formula": "Ag", "share_of_atoms": 0.125}], "energy_above_that_mixture_meV_per_atom": 90}, "notes_on_the_results": {"notes": ["Through its 4 Te, Ag shares corners with 4 Mg and 8 In. Through its 4 Te, Mg shares corners with 4 Ag and 8 In. Through its 4 Te, In shares corners with 4 Ag, 4 Mg and 4 In (In–Te–In 103 to 127°).", "No lower state came from starting with parallel spins."], "on_the_method": {"known_error": "On compounds with a large volume per atom in our tests, it missed measured formation enthalpies by 0.06 eV per atom and volumes by 1.7% on average. Its competing phases and elements may have used any of our builds. Put on one zero, their energies agreed within 0.13 meV per atom in nine of ten, but about one magnetic run in fifty ended in another state."}}, "run_times": {"relaxation_and_ground_state": ["The learned potential PET-MAD, first guess at the structure, which DFT may not use (8 atoms): 15 s on 4 vCPUs (AMD EPYC).", "r²SCAN+rVV10 single point, 4 runs (8 atoms): from 12 s (5×5×5 k-mesh, light settings) to 20 s (5×5×5 k-mesh, spin-polarised, light settings) on 4 vCPUs (AMD EPYC), summing to 64 s.", "r²SCAN+rVV10 single point (8 atoms, 384 k-points): 11 s on 16 vCPUs (AMD EPYC).", "r²SCAN+rVV10 relaxation, 3 runs (8 atoms, 128 k-points): from 8 s (2 steps) to 41 s (spin-polarised, 10 steps) on 16 vCPUs (AMD EPYC), summing to 89 s.", "r²SCAN+rVV10 single point with band energies (8 atoms, 192 k-points, bands at 148 k-points): 19 s on 16 vCPUs (AMD EPYC).", "r²SCAN+rVV10 single point with density of states (8 atoms, 75 k-points, 600-point k-mesh for the density of states): 10 s on 16 vCPUs (AMD EPYC).", "r²SCAN+rVV10+SOC single point with density of states (8 atoms, 75 k-points, 600-point k-mesh for the density of states): 32 s on 16 vCPUs (AMD EPYC).", "Together these used 48 vCPU-minutes."]}}